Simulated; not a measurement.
{"formula": "MgFe2F6", "space_group": "Pnnm", "property": "dielectric response", "method": {"name": "r²SCAN+U (U = 2.5 eV on Fe) finite displacements for the vibrations and the Born charges, by forces and Berry phases, and HSE06 perturbation theory for the electronic permittivity, at 0 K, in its magnetic order", "program": "dft", "known_error": "In our tests of this method on magnetic insulators in which HSE06 gave a value, most of them with a U, the electronic permittivity was typically 5% from the measured one (12 crystals, whose mean errors reached 10%), and the static one typically 7% (15, many measured at room temperature, whose mean errors reached 21%)."}, "notes": ["Perturbation theory here doesn't take r²SCAN with spin, so the electronic permittivity is HSE06's, on the same structure.", "The indices and the reflectance, at normal incidence, hold well below the gap and above the vibrations, and the polarisability is by Clausius and Mossotti's relation. A single permittivity is a mean over directions, and the single index and the reflectance follow from the mean electronic permittivity. The principal indices are listed lowest first, and the birefringence is their spread.", "Tensors have x along a and y in the plane of a and b, and a Born tensor is that of the atom at its site's listed position, with a row for each direction of the field. An element's sites are numbered in the structure's order.", "The listed frequencies are harmonic, at Γ and transverse, with each degenerate set given once, and a negative one is imaginary. Stability away from Γ wasn't calculated.", "The remaining notes are on the crystal's structure and ground state.", "In our tests on five chlorides and bromides, the gap in r²SCAN with a U was up to 1.5 eV too narrow. We have tested no fluoride, whose gap may be several eV too narrow.", "r²SCAN+U can choose the wrong magnetic order, or give one to a crystal that really has none."], "values": {"static_permittivity": null, "electronic_permittivity": 2.17, "ionic_permittivity": null, "refractive_index": 1.47, "principal_refractive_indices": [1.458, 1.47, 1.488], "birefringence": 0.03, "reflectance_below_the_gap": 0.037, "electronic_polarisability_Å3_per_formula_unit": 7.52, "static_permittivity_tensor": null, "electronic_permittivity_tensor": [[2.13, 0, 0], [0, 2.22, 0], [0, 0, 2.16]], "born_charges_e": [{"site": "Mg", "mean": 2.03, "tensor": [[1.9, -0.15, 0], [-0.02, 2.04, 0], [0, 0, 2.15]]}, {"site": "Fe", "mean": 2.31, "tensor": [[2.23, -0.12, 0], [-0.18, 2.42, 0], [0, 0, 2.26]]}, {"site": "F1", "mean": -1.04, "tensor": [[-0.79, 0.02, 0], [0.06, -0.99, 0], [0, 0, -1.34]]}, {"site": "F2", "mean": -1.14, "tensor": [[-1.2, -0.34, -0.38], [-0.36, -1.23, -0.09], [-0.34, -0.05, -1.0]]}], "infrared_active_frequencies_cm-1": [85, 106, 127, 142, 167, 212, 216, 267, 275, 288, 288, 297, 308, 372, 376, 391, 396, 414, 459, 477, 489], "permittivity_that_each_adds": null, "other_optical_frequencies_cm-1": [-208, 59, 126, 130, 145, 152, 161, 175, 179, 209, 211, 218, 239, 242, 247, 275, 276, 300, 302, 303, 307, 341, 370, 372, 400, 406, 415, 445, 513, 519], "highest_polar_longitudinal_frequency_cm-1": 563}, "structure": {"cell": {"a": 4.854, "b": 5.401, "c": 8.574}, "sites": [["Mg", "2a", 0, 0, 0], ["Fe", "4f", 0, 0.5, 0.1882], ["F", "4g", 0.1958, 0.32, 0], ["F", "8h", 0.2223, 0.8417, 0.168]], "relaxed_in": "r²SCAN+U (U = 2.5 eV on Fe)", "starting_structure": "a calculated one from the Alexandria database"}, "ground_state": {"method": "r²SCAN+U", "program": "dft", "energy_above_hull_meV_per_atom": 55, "magnetic_order": "antiferromagnetic"}, "notes_on_the_results": {"notes": ["The static permittivity is too unsure to count as a result. A vibration at Γ is imaginary, at 208i cm⁻¹, so in r²SCAN+U the crystal would distort, unless zero-point motion or heat holds it. The ions' response holds only at a minimum. Moving the atoms along the vibration at 208i cm⁻¹ would lower the space group to P2_1/c. As calculated, the static permittivity would be 6.77 along a, 7.43 along b and 5.70 along c, with a mean of 6.63.", "The lowest optical vibration's kinetic energy is 96% F, and the highest one's 88% F and 12% Fe.", "By site, the lowest vibration's kinetic energy is 53% F1 and 43% F2.", "The structure's symmetry forbids piezoelectricity.", "For comparison, the crystal was relaxed again and calculated wholly in PBEsol, with a U of 3.5 eV on Fe. Its volume there is 0.5% larger. Its gap on the k-mesh is then 2.91 eV. That gives a mean electronic permittivity of 2.37 and no firm static one, with the lowest vibration at 155i cm⁻¹. That relaxation, and any run in PBEsol with phonons or Berry phases, count in this record's times, but not in its values."]}, "run_times": {"this_property": ["r²SCAN+U finite-difference Γ-point phonons with their ground state (18 atoms, 48 k-points, spin-polarised): 14 min on 16 vCPUs (Intel Xeon).", "r²SCAN+U single point with Berry-phase polarisation, 16 runs (18 atoms, 75 k-points, spin-polarised): 13 to 58 s each on 16 vCPUs, summing to 9.0 min.", "HSE06 single point (18 atoms, 18 k-points, spin-polarised): 1.8 min on 16 vCPUs (Intel Xeon).", "HSE06 DFPT permittivity and Born charges with their ground state (18 atoms, 18 k-points, further k-points of its own for the field's response, spin-polarised): 11 min on 16 vCPUs (Intel Xeon).", "PBEsol+U single point, 4 runs (18 atoms, spin-polarised): from 13 s (24 k-points, light settings) to 29 s (48 k-points) on 4 vCPUs (Intel Xeon), summing to 83 s.", "PBEsol+U single point (18 atoms, 180 k-points, spin-polarised): 13 s on 16 vCPUs (AMD EPYC).", "PBEsol+U search for the lowest filling of the orbitals, 2 runs (18 atoms, 18 k-points, spin-polarised, light settings): 15 s to 8.7 min each on 4 vCPUs (Intel Xeon).", "PBEsol+U relaxation (18 atoms, 48 k-points, spin-polarised, 5 steps): 8 s on 16 vCPUs (AMD EPYC).", "PBEsol+U single point with band energies, 2 runs (18 atoms, 180 k-points, spin-polarised): 14 s (bands at 94 k-points) and 19 s (bands at 20 k-points) on 16 vCPUs.", "PBEsol+U DFPT Γ-point phonons, permittivity and Born charges with their ground state (18 atoms, 72 k-points, 288-point k-mesh for the field's response in a reduced basis, spin-polarised): 52 min on 16 vCPUs (Intel Xeon).", "Together these used 24 vCPU-hours."]}}